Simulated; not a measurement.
{"material": "amorphous SiO₂/largely crystalline HfO₂ with an oxide layer of 75% Po and 25% La", "family": "dipole layers between amorphous silica and largely crystalline hafnia", "design": {"dopant": "La", "codopant": "Po", "share": 75}, "added_cations_1e14_per_cm2": {"La": 1.81, "Po": 5.44}, "method": "Learned potentials made this structure. NEP89 quenched the two films, and PET-MAD relaxed them, and then, with every mass set to 25 u, melted the middle of the stack at 5000 K, held it at 3200 K for 4.5 ps, cooled it to 1400 K in 9 ps and then to 100 K, and relaxed it. r²SCAN at 500 eV (PAW, Γ point, dipole correction) then relaxed it for up to 12 steps, towards 0.12 eV/Å. Atoms tagged 0 stayed where the potentials put them, and those tagged 2 moved as one body. The undoped stacks' and crystalline oxides' values were calculated beforehand in the DFT code, with the same PAW files. A threshold shift is the vacuum step of a blank, which is the same stack with a layer of HfO₂, less this stack's.", "check_against_measurements": "This method missed its check: for six elements, differences between mean shifts were 0.32 V off, where 0.25 was allowed and predicting no change gives 0.44. That supports a large change's direction, and not its size. The other quantities are unchecked. No measured shift was compared for Po.", "limits": "There is no silicon channel, gate metal or fixed charge, and the layer was put at the interface by hand. The potentials have no explicit long-range electrostatics. PET-MAD's energies favour large dipoles more than r²SCAN's do, so it probably exaggerates differences between layers. The slab's free faces can set its gap. The melt's height is fixed by an assumed volume for each oxide, which the added thickness mostly repeats.", "note": "This is one small glass. Its step scatters from glass to glass by 0.6 to 1.2 V, depending on the layer, so only the mean of many is a prediction. A state's shares are as the DFT code divides it among the atoms, and another division would give other shares.", "zero_of_the_shifts": "The blank only adds HfO₂ to HfO₂, which should shift nothing, yet its vacuum step lies 0.26 ± 0.05 V from that of the stack with no layer, for an unknown cause. So the zero of these shifts is unsure by about that much, and those from the blank were mostly more negative than the measured ones.", "threshold_shift_of_all_cells_V": {"mean": -0.697, "standard_error": 0.066, "cells": 127, "mean_from_the_stack_with_no_layer": -0.438}, "r2SCAN": {"vacuum_step_hafnia_less_silica_eV": 0.633, "slab_gap_eV": 1.188, "highest_filled_state_shares": {"O": 0.95, "Si": 0.0, "Hf": 0.05, "Po": 0.0, "La": 0.0}, "lowest_empty_state_shares": {"O": 0.45, "Si": 0.06, "Hf": 0.0, "Po": 0.5, "La": 0.0}, "threshold_shift_V": -1.64, "largest_force_left_eV_per_angstrom": 0.283, "dopants": {"La": {"effective_coordination_number": 6.04, "oxygen_bond_angstrom": 2.465, "share_of_its_oxygens_on_Si": 0.14, "share_of_its_oxygens_on_Hf": 0.86}, "Po": {"effective_coordination_number": 3.6, "oxygen_bond_angstrom": 2.083, "share_of_its_oxygens_on_Si": 0.21, "share_of_its_oxygens_on_Hf": 0.63}}, "Si_O_Si_bridges": 43, "oxygens_on_one_Si": 10, "O_O_bonds": 0}, "structure_from_the_learned_potentials": {"cell_angstrom": [10.5, 10.5, 30.0], "elements": "O Si O Si O O O O O O Si O Si O O O O Si O Si O O O Si O O Si O O O O Si Si Si O O Si O Si O O O O O O O Si Si Si O Si O Si Si O Si O O O O Si O Si Si O O O O O O Si O O Hf O O Hf Hf Hf Hf O Hf O O Hf O Hf Hf Hf Hf O Hf O O O Hf O O Hf Hf O O O O O O O O O O O Hf Hf O O O O O Hf O Hf Hf O Hf Hf O O O Hf O O O O O O O Hf O O O O O O O Po O O Po O Po O O O O O Po O La La O Po O O O O Po O", "tags": "01110011101001001010010001100110000011100011000111010000011110111111101121121222211212222111122112211222212212121121222121121112222112111112121111111111111111111111111", "positions_angstrom": [[3.092, 1.121, 7.781], [0.565, 7.699, 13.102], [5.296, 5.853, 10.138], [5.86, 9.367, 11.035], [2.183, 6.984, 5.99], [3.866, 6.94, 8.03], [1.506, 2.312, 9.654], [9.78, 8.424, 9.544], [2.842, 1.465, 11.642], [9.058, 6.115, 8.699], [3.051, 10.414, 11.126], [5.565, 9.463, 7.622], [1.804, 0.98, 8.746], [0.223, 6.037, 10.666], [3.583, 2.873, 5.967], [0.832, 9.074, 6.628], [9.22, 0.842, 9.907], [8.568, 6.41, 7.188], [2.047, 10.271, 9.826], [7.041, 9.083, 8.184], [3.903, 4.361, 8.264], [9.56, 7.047, 13.083], [1.005, 6.893, 8.301], [4.42, 4.039, 6.75], [9.868, 6.897, 6.299], [5.709, 7.953, 11.742], [6.723, 1.596, 11.932], [9.535, 0.22, 5.62], [8.294, 2.97, 8.249], [2.646, 1.982, 16.426], [4.547, 10.122, 10.52], [8.001, 0.454, 6.153], [0.483, 0.132, 6.355], [3.167, 1.306, 6.176], [6.786, 10.088, 5.415], [8.024, 4.979, 6.566], [1.677, 5.642, 11.299], [4.828, 5.735, 12.859], [4.467, 2.292, 14.016], [7.524, 7.674, 7.43], [7.779, 2.079, 5.974], [0.487, 0.898, 7.802], [6.969, 9.103, 9.81], [5.211, 3.114, 15.246], [7.997, 10.326, 7.682], [5.934, 3.531, 6.956], [3.774, 6.914, 6.386], [8.355, 2.247, 9.683], [1.657, 2.514, 11.262], [6.152, 6.948, 15.738], [7.532, 3.424, 6.898], [1.672, 6.553, 12.646], [3.947, 5.738, 9.137], [5.308, 9.598, 6.025], [4.627, 8.132, 5.674], [0.841, 7.464, 6.777], [4.285, 0.281, 5.608], [6.865, 1.985, 10.35], [6.647, 10.438, 12.014], [1.098, 8.349, 14.454], [9.406, 2.974, 12.134], [4.343, 5.45, 5.922], [10.299, 6.861, 9.371], [5.754, 6.28, 11.697], [7.356, 5.923, 12.063], [9.433, 4.379, 12.907], [1.843, 4.077, 11.584], [2.766, 6.005, 10.191], [8.174, 1.976, 12.619], [1.712, 0.873, 5.543], [8.558, 5.754, 13.173], [0.309, 2.141, 12.145], [3.661, 3.048, 22.578], [6.539, 4.607, 18.978], [2.848, 1.345, 20.72], [8.861, 8.295, 24.533], [8.184, 6.516, 16.592], [10.158, 3.044, 24.161], [2.247, 8.296, 23.06], [4.91, 3.044, 24.163], [6.382, 10.044, 22.771], [2.7, 9.787, 14.332], [4.112, 0.736, 14.282], [8.91, 6.543, 22.575], [8.998, 10.069, 20.485], [8.861, 1.297, 24.533], [10.158, 6.543, 24.161], [10.159, 10.043, 24.162], [7.495, 1.294, 23.057], [0.93, 4.87, 18.047], [2.449, 8.298, 21.018], [3.734, 3.317, 20.476], [10.112, 6.292, 17.36], [8.91, 10.043, 22.576], [3.612, 8.297, 24.536], [4.245, 2.97, 17.266], [8.157, 5.585, 14.715], [3.612, 4.801, 24.537], [2.246, 4.797, 23.061], [3.378, 6.543, 20.449], [2.427, 4.79, 21.0], [0.802, 4.794, 24.583], [3.612, 1.297, 24.536], [8.862, 4.796, 24.534], [1.133, 6.546, 22.772], [10.161, 1.231, 20.252], [8.912, 3.044, 22.575], [6.055, 8.293, 24.581], [10.479, 3.937, 19.522], [6.383, 3.044, 22.772], [2.721, 3.449, 18.715], [4.909, 10.043, 24.162], [6.595, 1.116, 18.664], [4.734, 7.978, 20.005], [6.054, 1.294, 24.584], [0.348, 3.223, 17.047], [1.132, 3.044, 22.774], [1.133, 10.046, 22.773], [7.496, 4.794, 23.058], [7.174, 6.618, 18.45], [2.245, 1.296, 23.061], [6.533, 8.412, 19.272], [7.64, 8.496, 20.939], [7.495, 8.295, 23.058], [3.627, 9.888, 20.407], [4.862, 5.129, 20.158], [5.266, 2.784, 19.27], [3.661, 10.045, 22.578], [4.909, 6.543, 24.161], [6.382, 6.544, 22.771], [3.661, 6.547, 22.577], [10.495, 10.4, 17.275], [7.737, 2.813, 18.851], [0.804, 8.294, 24.585], [1.129, 0.542, 14.775], [7.706, 1.244, 20.939], [8.944, 2.996, 20.447], [7.607, 4.55, 20.787], [10.365, 8.74, 19.686], [0.804, 1.294, 24.585], [5.158, 4.728, 17.369], [6.054, 4.793, 24.583], [5.676, 9.103, 17.524], [2.402, 9.803, 18.75], [7.721, 3.024, 15.581], [0.391, 8.952, 12.012], [5.285, 1.326, 17.231], [9.208, 9.612, 11.06], [7.832, 4.461, 17.043], [9.648, 0.108, 15.48], [3.183, 3.252, 13.822], [5.543, 2.298, 12.733], [7.864, 9.996, 18.824], [3.927, 8.447, 15.199], [9.102, 3.351, 10.593], [1.43, 3.05, 15.217], [2.321, 4.736, 16.222], [1.218, 1.543, 18.63], [4.247, 5.723, 15.079], [2.052, 6.576, 18.822], [6.044, 8.956, 15.623], [2.883, 9.455, 12.386], [5.43, 10.416, 19.833], [9.585, 2.177, 14.952], [7.842, 1.188, 16.575], [0.984, 8.379, 18.118], [8.249, 8.475, 16.087]]}, "structure_after_r2SCAN": {"cell_angstrom": [10.5, 10.5, 30.0], "elements": "O Si O Si O O O O O O Si O Si O O O O Si O Si O O O Si O O Si O O O O Si Si Si O O Si O Si O O O O O O O Si Si Si O Si O Si Si O Si O O O O Si O Si Si O O O O O O Si O O Hf O O Hf Hf Hf Hf O Hf O O Hf O Hf Hf Hf Hf O Hf O O O Hf O O Hf Hf O O O O O O O O O O O Hf Hf O O O O O Hf O Hf Hf O Hf Hf O O O Hf O O O O O O O Hf O O O O O O O Po O O Po O Po O O O O O Po O La La O Po O O O O Po O", "tags": "01110011101001001010010001100110000011100011000111010000011110111111101121121222211212222111122112211222212212121121222121121112222112111112121111111111111111111111111", "positions_angstrom": [[3.092, 1.121, 7.781], [0.562, 7.78, 13.048], [5.308, 5.867, 10.106], [5.845, 9.368, 11.026], [2.183, 6.984, 5.99], [3.866, 6.94, 8.03], [1.503, 2.307, 9.652], [9.768, 8.413, 9.552], [2.851, 1.447, 11.59], [9.058, 6.115, 8.699], [3.048, 10.398, 11.093], [5.565, 9.463, 7.622], [1.804, 0.98, 8.746], [0.226, 6.03, 10.644], [3.583, 2.873, 5.967], [0.832, 9.074, 6.628], [9.26, 0.796, 9.94], [8.568, 6.41, 7.188], [2.045, 10.248, 9.793], [7.041, 9.083, 8.184], [3.903, 4.361, 8.264], [9.545, 7.133, 12.945], [1.005, 6.893, 8.301], [4.42, 4.039, 6.75], [9.868, 6.897, 6.299], [5.715, 7.955, 11.73], [6.719, 1.606, 11.892], [9.535, 0.22, 5.62], [8.294, 2.97, 8.249], [2.733, 1.939, 16.371], [4.545, 10.115, 10.477], [8.001, 0.454, 6.153], [0.483, 0.132, 6.355], [3.167, 1.306, 6.176], [6.786, 10.088, 5.415], [8.024, 4.979, 6.566], [1.68, 5.665, 11.286], [4.811, 5.714, 12.807], [4.432, 2.323, 13.924], [7.524, 7.674, 7.43], [7.779, 2.079, 5.974], [0.487, 0.898, 7.802], [6.958, 9.095, 9.8], [5.11, 3.211, 15.126], [7.997, 10.326, 7.682], [5.934, 3.531, 6.956], [3.774, 6.914, 6.386], [8.394, 2.218, 9.679], [1.67, 2.523, 11.267], [6.162, 6.931, 15.675], [7.532, 3.424, 6.898], [1.656, 6.622, 12.599], [3.947, 5.738, 9.137], [5.308, 9.598, 6.025], [4.627, 8.132, 5.674], [0.841, 7.464, 6.777], [4.285, 0.281, 5.608], [6.891, 1.948, 10.299], [6.648, 10.442, 11.988], [1.064, 8.424, 14.411], [9.42, 2.981, 12.151], [4.343, 5.45, 5.922], [10.297, 6.859, 9.368], [5.754, 6.278, 11.68], [7.357, 5.94, 12.031], [9.455, 4.428, 12.837], [1.844, 4.098, 11.534], [2.771, 6.034, 10.18], [8.166, 1.98, 12.575], [1.712, 0.873, 5.543], [8.581, 5.797, 13.127], [0.33, 2.156, 12.156], [3.604, 3.008, 22.54], [6.539, 4.62, 18.982], [2.81, 1.307, 20.658], [8.804, 8.255, 24.495], [8.216, 6.508, 16.566], [10.101, 3.004, 24.123], [2.19, 8.256, 23.022], [4.853, 3.004, 24.124], [6.325, 10.004, 22.732], [2.731, 9.836, 14.302], [4.176, 0.741, 14.204], [8.853, 6.503, 22.537], [8.977, 10.006, 20.468], [8.804, 1.257, 24.494], [10.101, 6.503, 24.122], [10.102, 10.003, 24.124], [7.438, 1.254, 23.019], [0.937, 4.823, 18.013], [2.394, 8.252, 20.961], [3.697, 3.278, 20.444], [10.132, 6.262, 17.304], [8.853, 10.003, 22.537], [3.555, 8.257, 24.498], [4.313, 2.938, 17.234], [8.234, 5.638, 14.669], [3.555, 4.761, 24.499], [2.189, 4.757, 23.023], [3.353, 6.502, 20.436], [2.4, 4.747, 20.948], [0.745, 4.754, 24.545], [3.555, 1.257, 24.497], [8.805, 4.756, 24.495], [1.076, 6.506, 22.734], [10.114, 1.199, 20.203], [8.855, 3.004, 22.536], [5.998, 8.253, 24.543], [10.469, 3.9, 19.478], [6.326, 3.004, 22.734], [2.716, 3.4, 18.653], [4.852, 10.003, 24.124], [6.647, 1.109, 18.746], [4.7, 7.954, 19.99], [5.997, 1.254, 24.545], [0.349, 3.14, 17.005], [1.076, 3.004, 22.735], [1.076, 10.006, 22.735], [7.439, 4.754, 23.019], [7.16, 6.606, 18.399], [2.188, 1.256, 23.023], [6.486, 8.392, 19.243], [7.594, 8.459, 20.89], [7.438, 8.255, 23.02], [3.592, 9.839, 20.392], [4.844, 5.084, 20.116], [5.235, 2.736, 19.22], [3.604, 10.005, 22.539], [4.852, 6.503, 24.123], [6.325, 6.504, 22.732], [3.604, 6.507, 22.539], [10.632, 10.297, 17.158], [7.746, 2.835, 18.811], [0.747, 8.254, 24.547], [1.161, 0.615, 14.716], [7.652, 1.215, 20.856], [8.943, 2.973, 20.425], [7.586, 4.529, 20.748], [10.36, 8.737, 19.637], [0.747, 1.254, 24.547], [5.165, 4.707, 17.306], [5.997, 4.753, 24.545], [5.623, 9.055, 17.474], [2.414, 9.764, 18.7], [7.74, 2.889, 15.717], [0.388, 9.08, 11.984], [5.649, 1.474, 17.045], [9.175, 9.574, 11.054], [7.9, 4.459, 17.0], [9.69, 0.093, 15.448], [3.082, 3.16, 13.669], [5.526, 2.326, 12.646], [7.853, 9.949, 18.796], [3.926, 8.494, 15.161], [9.14, 3.314, 10.584], [1.449, 2.986, 15.208], [2.309, 4.725, 16.182], [1.201, 1.49, 18.619], [4.27, 5.672, 15.088], [2.049, 6.519, 18.774], [6.042, 8.923, 15.601], [2.901, 9.439, 12.352], [5.381, 10.388, 19.756], [9.534, 2.244, 14.822], [8.161, 1.11, 16.651], [1.019, 8.33, 18.116], [8.27, 8.48, 15.997]]}, "run_times": ["melt and quench of 2 cells with the learned potential PET-MAD, 64 runs (167 atoms): 2,121 to 5,614 s each on 4 vCPUs (AMD EPYC, Intel Xeon).", "r²SCAN relaxation, 128 runs (167 atoms): 525 to 2,650 s each on 16 vCPUs (AMD EPYC, Intel Xeon).", "HSE06 single point, 4 runs (167 atoms): 605 to 1,013 s each on 16 vCPUs (AMD EPYC)."]}